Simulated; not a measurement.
{"formula": "Ga4SnS7", "space_group": "Pmn2_1", "property": "spin–orbit splittings at the band edges", "method": {"name": "r²SCAN with spin–orbit coupling", "program": "dft", "known_error": "In our tests on 11 semiconductors with no atom heavier than tellurium, r²SCAN's split-off energies were typically 5% under the measured ones (in Carrier and Wei, arXiv:cond-mat/0403409), while its gaps are usually too narrow, and its spin splittings have had only one test against measurement (Sakano et al., arXiv:1205.3005)."}, "notes": ["The bands, and so the gap, were made self-consistent with spin–orbit coupling, with no atom moved.", "Coordinates of k are in the reciprocal axes of the conventional cell.", "The remaining notes are on the crystal's structure and ground state.", "The gap in r²SCAN is typically 20 to 30% too narrow, by our tests."], "caution": "The crystal's structure or ground state is in some doubt; see the notes after the results.", "values": {"r²SCAN_gap_without_the_coupling_eV": 2.97, "r²SCAN_gap_with_the_coupling_eV": 2.93, "valence_top_at": "near k = (0, 0.33, 0)", "conduction_bottom_at": "near k = (0.5, 0.5, 0.46)", "valence_spin_splitting_meV": 6, "conduction_spin_splitting_meV": 5}, "measured": ["Measured on Ga4SnS7 (monoclinic, Pc): band gap 3.1 eV.", "Measured on Ga4SnS7 (Pc): band gap 3.1 eV."], "structure": {"cell": {"a": 14.922, "b": 6.37, "c": 6.007}, "sites": [["Ga", "4b", 0.1233, 0.1581, 0], ["Ga", "4b", 0.2464, 0.6798, 0.007], ["Sn", "2a", 0, 0.4801, 0.5355], ["S", "2a", 0, 0.3497, 0.1034], ["S", "4b", 0.1194, 0.1796, 0.6155], ["S", "4b", 0.121, 0.8293, 0.121], ["S", "4b", 0.2491, 0.6681, 0.6195]], "relaxed_in": "r²SCAN", "starting_structure": "a calculated one from the Alexandria database"}, "ground_state": {"method": "r²SCAN", "program": "dft", "energy_above_hull_meV_per_atom": 11, "magnetic_order": "none"}, "notes_on_the_results": {"notes": ["Without the coupling, neither edge is a threefold level that lies clear of the other bands, so no split-off energy is given.", "Spins at the valence edge: the band's two branches lie 5.6 meV apart. The edge lies 0.164 Å⁻¹ from the zone-boundary point k = (0, 0.5, 0), where time reversal makes them meet, and 7.5 meV higher than the band there. That is more than the splitting, so the edge has been moved by something else, and no linear coefficient describes it.", "Spins at the conduction edge: the band's two branches lie 4.9 meV apart. The edge lies 0.044 Å⁻¹ from the zone-boundary point k = (0.5, 0.5, 0.5), where time reversal makes them meet, and 5.5 meV lower than the band there. That is more than the splitting, so the edge has been moved by something else, and no linear coefficient describes it.", "The remaining notes are on the crystal's structure and ground state.", "The crystal lies 11 meV per atom above another structure of this formula, a measured one (COD 4001920) in space group Pc."]}, "run_times": {"this_property": ["r²SCAN+SOC single point with band energies (24 atoms, 18 k-points, with a search for the band edges over many further k-points): 2.6 min on 16 vCPUs (AMD EPYC)."]}}